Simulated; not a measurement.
{"formula": "NiZn3", "space_group": "Pm-3m", "property": "relaxed structure and formation energy", "method": {"name": "r²SCAN", "program": "dft", "known_error": "On alloys and other crystals with few anions or none in our tests, it missed measured formation enthalpies by 0.05 eV per atom and volumes by 1.5% on average. Its competing phases and elements may have used any of our builds. Put on one zero, their energies agreed within 0.13 meV per atom in nine of ten, but about one magnetic run in fifty ended in another state."}, "notes": ["A learned potential took the relaxation's first steps, and DFT finished it. No distortion of lower symmetry was looked for, except any that an order of spins or orbitals brings, so the crystal may be unstable against one.", "The hull is built from a list of measured and predicted phases of these elements, in the same method. Most of those were relaxed by a learned potential and then loosely by DFT, which in a few left the potential's cell as it was.", "In our tests the cohesive energies of 22 transition metals missed by 0.4 eV per atom on average, and a compound carries its elements' errors in proportion.", "The states at the Fermi level are averaged over about 0.1 eV.", "The formation energy is relative to ferromagnetic fcc Ni and hcp Zn."], "values": {"formation_energy_eV_per_atom": -0.162, "energy_above_hull_meV_per_atom": 43, "cohesive_energy_eV_per_atom": 2.43, "band_gap_eV": 0.0, "states_at_fermi_level_per_eV_per_atom": 0.34, "unenhanced_sommerfeld_coefficient_mJ_per_K2_per_mol_of_atoms": 0.81, "density_g_per_cm3": 8.42, "volume_Å3_per_atom": 12.56, "magnetic_order": "none", "dimensions_of_bonding": 3, "is_polar": false, "nearest_neighbours_Å": {"Ni–Zn": 2.61}, "neighbours": {"Ni": "12 Zn at 2.61 Å [cuboctahedron]", "Zn": "4 Ni at 2.61 Å and 8 Zn at 2.61 Å [cuboctahedron]"}, "shortest_distances_of_other_pairs_Å": {"Ni–Ni": 3.69}, "lowest_mixture_of_other_formulas": [{"formula": "Ni16Zn53", "space_group": "Cmce", "share_of_atoms": 0.932, "formation_energy_eV_per_atom": -0.201, "structure_is_from": "the Materials Project"}, {"formula": "NiZn", "space_group": "P4/mmm", "share_of_atoms": 0.068, "formation_energy_eV_per_atom": -0.254, "structure_is_from": "the Materials Project"}], "energy_above_that_mixture_meV_per_atom": 43}, "structure": {"cell": {"a": 3.69}, "sites": [["Ni", "1a", 0, 0, 0], ["Zn", "3c", 0, 0.5, 0.5]], "relaxed_in": "r²SCAN", "before_relaxation": {"source": "a calculated one from the Alexandria database", "space_group": "Pm-3m", "cell": {"a": 3.75}, "sites": [["Ni", "1a", 0, 0, 0], ["Zn", "3c", 0, 0.5, 0.5]]}}, "notes_on_the_results": {"notes": ["Another structure of this formula, one from the Materials Project in space group I4/mmm, lies 10 meV per atom below the crystal. That structure has a formation energy of −0.172 eV per atom and 12.6 Å³ per atom, and is listed with 4 atoms in its primitive cell. On its own mesh of k-points, that structure's gap is zero in r²SCAN.", "The relaxed crystal is itself among the listed phases, one built by analogy.", "No lower state came from starting with parallel or opposed spins."]}, "run_times": {"relaxation_and_ground_state": ["The learned potential PET-OMat, first guess at the structure, which DFT may not use (4 atoms): 8 s on 4 vCPUs (AMD EPYC).", "r²SCAN single point, 9 runs: from 4 s (4 atoms, 686 k-points, light settings) to 11 s (8 atoms, 432 k-points, spin-polarised, light settings) on 4 vCPUs (AMD EPYC), summing to 57 s.", "r²SCAN relaxation, 2 runs (4 atoms): 7 s (686 k-points, 5 steps) and 11 s (4,394 k-points, 4 steps) on 4 vCPUs (AMD EPYC).", "r²SCAN single point with band energies (4 atoms, 864 k-points, bands at 176 k-points): 7 s on 4 vCPUs (AMD EPYC).", "Together these used 6.0 vCPU-minutes."]}}